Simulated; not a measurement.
{"formula": "TiCo", "space_group": "Pm-3m", "property": "the thermal expansion, the Grüneisen parameter, and the volume and bulk modulus when warm", "method": {"name": "quasi-harmonic phonons, starting from the crystal as relaxed in r²SCAN", "program": "The DFT code; the learned potential PET-OMat", "settings": {"functional": "r2SCAN", "axes": false}, "run_in": "r²SCAN", "by_quantity": ["bulk modulus: r²SCAN, Reuss's bound at 300 K", "Grüneisen parameter, linear thermal expansion: r²SCAN, quasi-harmonic to first order, at 300 K", "heat capacity: r²SCAN, quasi-harmonic to first order, at constant pressure, with the electrons' part, if any, at 300 K", "mean linear thermal expansion: r²SCAN, quasi-harmonic to first order"], "in_general": "Phonons at a few wavevectors are calculated with the crystal pulled and pushed, after relaxing it in the chosen functional. Grüneisen's relation gives the expansion, at the volume of 0 K. Further anharmonicity and magnetic disorder are left out. For 50 simple crystals at 300 K, PBEsol and r²SCAN were typically 5–10% off measurement, and one time in ten a quarter off (Adachi, 2009; Corruccini and Gniewek, 1961; others). The DFT code gives the forces and stresses. Our own scripts take the compliance and the phonons by finite differences, and sum over the modes. Learned potentials, on structures that they relaxed, usually guide the choice of wavevectors and swelling.", "caveats": ["Learned potentials only chose its wavevectors and screened its stability.", "This first-order formula was chosen here over the full quasi-harmonic one because it matched measured expansions better, and this crystal may have been among those compared."]}, "notes": ["Thermal expansion, quasi-harmonic to first order, in the DFT code with r²SCAN. The phonons are frozen waves at 5 special wavevectors, in supercells of up to 8 atoms, with the crystal pulled and pushed by up to 0.8%. The wavevectors were chosen by the learned potential PET-OMat, which gives 7.2 × 10⁻⁶/K for the mean coefficient, on a structure that the potential relaxed and DFT didn't. In our tests such a set typically missed a denser one's mean coefficient by 1%, and one time in ten by 4%."], "caution": "Some of these results are doubtful; see the notes after them.", "values": {"mean_linear_thermal_expansion_at_300_K_by_r²SCAN_in_10⁻⁶/K": 7.6, "mean_linear_thermal_expansion_from_300_to_1000_K_by_r²SCAN_in_10⁻⁶/K": 8.0, "mean_Grüneisen_parameter_at_300_K_by_r²SCAN": 1.24, "thermal_pressure_coefficient_at_300_K_by_r²SCAN_in_MPa/K": 3.6, "Reuss_bulk_modulus_at_300_K_by_r²SCAN_in_GPa": "156.1 (and 160.9 at 0 K without vibrations)", "heat_capacity_at_constant_pressure_at_300_K_by_r²SCAN_in_J/(K·mol_of_atoms)": 23.5, "volume_at_300_K_with_vibrations_by_r²SCAN_in_Å³_per_atom": "13.45 (and 13.34 without them)", "mean_linear_thermal_expansion_at_300_K_in_the_full_quasi-harmonic_approximation_by_r²SCAN_in_10⁻⁶/K": 7.8, "share_of_the_positive_part_of_the_expansion_at_300_K_that_modes_with_a_negative_Grüneisen_parameter_cancel_by_r²SCAN_in_%": 0}, "structure": {"cell": {"a": 2.988}, "sites": [["Ti", "1a", 0, 0, 0], ["Co", "1b", 0.5, 0.5, 0.5]], "relaxed_in": "r²SCAN", "starting_structure": "a calculated one from the Materials Project"}, "notes_on_the_results": {"notes": ["At 300 K the mean linear coefficient is 7.6 × 10⁻⁶/K. The mean coefficient is 4.0 at 100 K, 6.8 at 200 K, 7.9 at 400 K, 8.0 at 500 K, 8.1 at 700 K, 8.1 at 1000 K and 8.1 at 1300 K, and averages 8.0 from 300 to 1000 K. The modes and the stiffness are kept as at 0 K, so a real crystal's coefficient usually rises further when hot.", "At 300 K the coefficient is the mean Grüneisen parameter, 1.24, times the heat capacity, 2.89 J/(K cm³), over three times the bulk modulus, 158.6 GPa by Reuss's bound, all at the volume that zero-point motion gives at 0 K. The first two multiply to the thermal pressure coefficient, by which the pressure rises at fixed volume: 3.60 MPa/K. The full quasi-harmonic approximation, which lets the crystal soften as it swells and here, as a simplification, takes each frequency as a straight line in the strain, gives 7.8 × 10⁻⁶/K, which is no surer.", "The lowest third of the modes, at 151 cm⁻¹ on average and with 64% of their kinetic energy on Co, have a Grüneisen parameter of 0.92, and add 1.9 × 10⁻⁶/K to the mean coefficient. For the middle third (201 cm⁻¹, 74% on Co) those are 1.39 and 2.8, and for the highest (270 cm⁻¹, 88% on Ti) 1.55 and 2.9. In our test, a finer set of wavevectors typically moved such a parameter by under 0.1, but by up to 0.4, and a frequency by up to 6%. The electrons add −0.1 × 10⁻⁶/K to the mean coefficient. No mode at these wavevectors has a negative Grüneisen parameter.", "Zero-point motion changes the static crystal's volume by +0.39%, and warming to 300 K by a further +0.43%, which makes 13.45 Å³ per atom. That takes the bulk modulus from the static crystal's 160.9 GPa to 156.1. The heat capacity at 300 K is 23.3 J/(K·mol of atoms) at constant volume, and 23.5 at constant pressure. Of each, 0.4 is the electrons'.", "The calculated modes' frequencies follow, in cm⁻¹ at the volume of 0 K, with each one's Grüneisen parameter under an even pressure in brackets. At q = (1/4, 0, 0), which stands for 12.5% of the zone: 2 × 101 (0.72), 156 (1.30), 2 × 227 (1.54), 276 (1.21). At q = (1/4, 1/4, 0), which stands for 25.0% of the zone: 125 (0.58), 130 (0.93), 191 (1.19), 213 (1.52), 258 (1.84), 261 (1.01). At q = (1/2, 1/4, 0), which stands for 25.0% of the zone: 168 (0.69), 173 (1.26), 176 (1.19), 188 (1.37), 248 (1.69), 315 (1.55). At q = (1/2, 1/4, 1/4), which stands for 25.0% of the zone: 167 (0.76), 179 (1.24), 194 (1.44), 231 (1.19), 243 (1.85), 299 (1.58). At q = (1/2, 1/2, 1/4), which stands for 12.5% of the zone: 2 × 182 (1.38), 197 (1.51), 223 (1.38), 2 × 285 (1.68). Here q is in the reciprocal axes of the conventional cell.", "In DFT the crystal is stable at the wavevectors that were calculated, near the volume that zero-point motion gives it, and hasn't been tested elsewhere. The electrons are smeared by 0.25 eV, which can hide an instability that comes from states near the Fermi level. The crystal is stable throughout the zone in the learned potential PET-OMat, on a structure that the potential relaxed and DFT didn't. Left out are defects, melting and other changes of phase, and any anharmonicity beyond the modes' shift with strain. The spins keep their order at 0 K, so what its loss does to the volume, which makes Invar and other magnets shrink, is left out too. In our test the first-order coefficient in plain r²SCAN was 15% too low for Ti, and 11% for Cu."], "on_the_method": {"caveats": ["The crystal is stable throughout the zone in the learned potential PET-OMat, on a structure that the potential relaxed and DFT didn't. Left out are defects, melting and other changes of phase, and any anharmonicity beyond the modes' shift with strain. The spins keep their order at 0 K, so what its loss does to the volume, which makes Invar and other magnets shrink, is left out too. In our test the first-order coefficient in plain r²SCAN was 15% too low for Ti, and 11% for Cu.", "The wavevectors were chosen by the learned potential PET-OMat, which gives 7.2 × 10⁻⁶/K for the mean coefficient, on a structure that the potential relaxed and DFT didn't. In our tests such a set typically missed a denser one's mean coefficient by 1%, and one time in ten by 4%.", "For the middle third (201 cm⁻¹, 74% on Co) those are 1.39 and 2.8, and for the highest (270 cm⁻¹, 88% on Ti) 1.55 and 2.9. In our test, a finer set of wavevectors typically moved such a parameter by under 0.1, but by up to 0.4, and a frequency by up to 6%."]}}, "run_times": {"this_calculation": ["The learned potential PET-OMat, relaxation, and quasi-harmonic phonons in supercells (2-atom unit cell): 23 s on 4 vCPUs (AMD EPYC).", "r²SCAN single point, 6 runs (2 atoms, 8,788 k-points, spin-polarised): 17 to 26 s each on 4 vCPUs (Intel Xeon), summing to 2.2 min.", "r²SCAN single point, 10 runs (8 atoms, spin-polarised): from 20 s (256 k-points) to 31 s (240 k-points) on 16 vCPUs (Intel Xeon), summing to 4.3 min.", "Together these used 79 vCPU-minutes."]}}